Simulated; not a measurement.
{"material": "amorphous SiO₂/largely crystalline HfO₂ with an oxide layer of 75% Zr and 25% Lu", "family": "dipole layers between amorphous silica and largely crystalline hafnia", "design": {"dopant": "Zr", "codopant": "Lu", "share": 25}, "added_cations_1e14_per_cm2": {"Lu": 1.81, "Zr": 5.44}, "method": "Learned potentials made this structure. NEP89 quenched the two films, and PET-MAD relaxed them, and then, with every mass set to 25 u, melted the middle of the stack at 5000 K, held it at 3200 K for 4.5 ps, cooled it to 1400 K in 9 ps and then to 100 K, and relaxed it. r²SCAN at 500 eV (PAW, Γ point, dipole correction) then relaxed it for up to 12 steps, towards 0.12 eV/Å. Atoms tagged 0 stayed where the potentials put them, and those tagged 2 moved as one body. The undoped stacks' and crystalline oxides' values were calculated beforehand in the DFT code, with the same PAW files. A threshold shift is the vacuum step of a blank, which is the same stack with a layer of HfO₂, less this stack's.", "check_against_measurements": "This method missed its check: for six elements, differences between mean shifts were 0.32 V off, where 0.25 was allowed and predicting no change gives 0.44. That supports a large change's direction, and not its size. The other quantities are unchecked. No measured shift was compared for Lu. No measured shift was compared for Zr.", "limits": "There is no silicon channel, gate metal or fixed charge, and the layer was put at the interface by hand. The potentials have no explicit long-range electrostatics. PET-MAD's energies favour large dipoles more than r²SCAN's do, so it probably exaggerates differences between layers. The slab's free faces can set its gap. The melt's height is fixed by an assumed volume for each oxide, which the added thickness mostly repeats.", "note": "This is one small glass. Its step scatters from glass to glass by 0.6 to 1.2 V, depending on the layer, so only the mean of many is a prediction. A state's shares are as the DFT code divides it among the atoms, and another division would give other shares.", "zero_of_the_shifts": "The blank only adds HfO₂ to HfO₂, which should shift nothing, yet its vacuum step lies 0.26 ± 0.05 V from that of the stack with no layer, for an unknown cause. So the zero of these shifts is unsure by about that much, and those from the blank were mostly more negative than the measured ones. This layer's mean shift is negative from the blank and positive from the stack with no layer, so the calculation doesn't show which way it moves a threshold.", "threshold_shift_of_all_cells_V": {"mean": -0.093, "standard_error": 0.061, "cells": 127, "mean_from_the_stack_with_no_layer": 0.165}, "r2SCAN": {"vacuum_step_hafnia_less_silica_eV": -1.68, "slab_gap_eV": 4.412, "highest_filled_state_shares": {"Si": 0.02, "O": 0.94, "Hf": 0.02, "Zr": 0.02, "Lu": 0.01}, "lowest_empty_state_shares": {"Si": 0.0, "O": 0.39, "Hf": 0.59, "Zr": 0.02, "Lu": 0.0}, "threshold_shift_V": 0.261, "largest_force_left_eV_per_angstrom": 0.379, "dopants": {"Lu": {"effective_coordination_number": 4.72, "oxygen_bond_angstrom": 2.136, "share_of_its_oxygens_on_Si": 0.3, "share_of_its_oxygens_on_Hf": 0.4}, "Zr": {"effective_coordination_number": 4.65, "oxygen_bond_angstrom": 2.038, "share_of_its_oxygens_on_Si": 0.43, "share_of_its_oxygens_on_Hf": 0.54}}, "Si_O_Si_bridges": 40, "oxygens_on_one_Si": 16, "O_O_bonds": 0}, "structure_from_the_learned_potentials": {"cell_angstrom": [10.5, 10.5, 29.0], "elements": "Si O O Si Si Si Si O O Si Si O Si O O O O O O Si O O Si O O O O Si O Si O Si O O O O O O Si O O O Si O Si O Si Si O Si O Si Si O O Si O O O O O O O Si O Si O O O O O O O O O Hf Hf Hf O O O Hf O Hf O Hf O Hf Hf Hf O O O Hf O O Hf Hf O O Hf Hf O O O Hf O O Hf O O Hf O O O O O Hf Hf O O Hf O O Hf O O Hf Hf O O O O O O O O O O O Hf O O O O Zr O Lu Zr O Zr O O O O Zr O O O Zr O O O O O Zr Lu", "tags": "00011000001101010111011001100101111101110100111110001101111001001010101012121222221222212211211211212121112211121121212211221222211121121121112211111111111111111111111", "positions_angstrom": [[0.76, 0.581, 5.845], [4.452, 4.374, 8.011], [8.65, 3.185, 6.734], [4.175, 2.447, 10.978], [9.118, 4.573, 10.556], [4.683, 7.5, 6.544], [5.706, 1.906, 5.938], [0.191, 9.733, 6.552], [2.17, 0.05, 5.192], [8.631, 1.666, 6.145], [6.775, 6.567, 10.587], [3.511, 7.592, 10.669], [9.533, 9.768, 7.694], [0.406, 9.962, 14.203], [4.379, 6.017, 5.932], [10.459, 4.727, 11.433], [1.183, 1.844, 6.77], [2.131, 10.245, 10.559], [8.19, 3.36, 11.241], [6.948, 0.672, 14.409], [5.341, 3.475, 5.673], [5.772, 10.122, 9.23], [6.99, 3.115, 12.33], [3.704, 10.429, 7.448], [3.813, 7.754, 7.9], [4.74, 10.057, 11.518], [2.173, 5.372, 12.62], [9.352, 4.511, 7.338], [2.787, 3.875, 6.034], [0.64, 4.891, 12.919], [4.206, 8.718, 5.554], [7.051, 4.619, 14.924], [10.258, 10.044, 9.122], [6.12, 3.617, 15.839], [5.771, 10.095, 14.09], [7.507, 10.293, 11.432], [7.197, 1.58, 5.395], [6.418, 8.091, 11.045], [3.2, 4.362, 9.066], [6.73, 4.38, 13.321], [8.646, 0.603, 7.387], [3.596, 3.925, 10.587], [1.56, 3.396, 6.982], [2.054, 3.38, 8.527], [2.889, 7.381, 9.185], [8.559, 4.124, 15.209], [0.857, 9.333, 10.088], [3.201, 10.483, 11.761], [1.477, 8.163, 9.148], [7.62, 7.162, 7.693], [9.89, 1.242, 5.152], [4.726, 0.668, 8.478], [6.136, 9.678, 10.778], [3.268, 1.604, 12.025], [8.622, 8.436, 7.69], [1.846, 9.223, 14.324], [6.83, 6.674, 8.991], [4.065, 1.601, 9.6], [5.668, 2.66, 11.515], [9.582, 4.357, 8.934], [0.354, 4.46, 6.703], [0.041, 8.906, 11.41], [4.675, 0.869, 5.218], [4.265, 4.461, 6.387], [8.206, 7.969, 13.164], [3.661, 10.243, 5.822], [2.532, 5.811, 9.118], [8.454, 5.859, 7.109], [10.39, 5.91, 13.954], [5.608, 1.663, 7.554], [7.248, 1.9, 13.411], [6.298, 7.531, 6.806], [8.831, 1.73, 16.345], [6.602, 1.593, 23.846], [10.254, 10.494, 18.08], [5.164, 1.592, 22.32], [6.27, 5.249, 18.72], [10.419, 5.087, 22.316], [6.276, 10.341, 22.033], [9.047, 5.086, 23.784], [3.75, 6.847, 21.841], [10.414, 1.591, 22.317], [10.161, 1.625, 20.163], [5.161, 8.593, 22.326], [3.748, 10.345, 21.838], [7.749, 10.34, 23.418], [9.008, 3.332, 21.833], [3.466, 6.97, 19.751], [7.752, 6.84, 23.418], [7.752, 3.337, 23.416], [7.787, 1.783, 19.135], [2.752, 9.493, 15.663], [3.791, 8.597, 23.798], [1.021, 5.081, 18.28], [5.356, 8.4, 16.194], [9.002, 6.842, 21.834], [3.694, 10.328, 19.748], [8.947, 10.419, 19.618], [1.35, 8.592, 23.845], [10.308, 3.362, 18.247], [2.499, 6.842, 23.423], [8.853, 3.443, 19.723], [6.285, 3.34, 22.025], [5.08, 8.591, 20.094], [2.432, 1.378, 19.561], [3.745, 3.244, 19.68], [1.036, 3.339, 22.025], [6.608, 5.088, 23.846], [9.885, 10.401, 15.99], [2.723, 9.655, 13.055], [0.767, 4.705, 16.236], [2.501, 3.34, 23.419], [2.458, 3.358, 17.999], [9.721, 8.577, 20.144], [1.028, 6.842, 22.032], [2.519, 8.681, 19.618], [1.026, 10.343, 22.032], [9.002, 6.748, 19.63], [2.497, 10.343, 23.422], [9.043, 8.592, 23.788], [4.44, 7.294, 13.718], [5.961, 8.568, 18.173], [3.792, 1.592, 23.794], [3.757, 3.338, 21.837], [7.185, 2.366, 17.247], [6.277, 6.843, 22.034], [1.355, 5.089, 23.845], [10.413, 8.592, 22.318], [5.168, 5.089, 22.321], [6.809, 6.136, 15.341], [7.658, 5.105, 20.193], [7.508, 9.717, 18.468], [8.998, 10.342, 21.831], [4.92, 5.054, 20.222], [9.79, 8.432, 16.094], [6.603, 8.591, 23.848], [4.848, 1.594, 20.24], [7.267, 7.041, 18.579], [1.35, 1.595, 23.847], [5.168, 3.443, 18.209], [0.246, 6.734, 15.762], [3.715, 5.324, 15.401], [3.796, 5.091, 23.79], [9.042, 1.586, 23.791], [5.592, 5.697, 11.238], [3.549, 7.119, 15.88], [1.976, 6.726, 17.158], [3.956, 3.528, 16.334], [9.026, 9.5, 12.569], [4.617, 10.254, 17.93], [10.276, 3.202, 15.446], [4.676, 6.716, 18.106], [2.438, 5.269, 19.709], [0.823, 1.471, 16.238], [8.251, 5.928, 10.857], [0.912, 1.697, 18.295], [0.539, 3.409, 13.646], [1.758, 7.604, 14.609], [9.997, 6.383, 17.917], [3.854, 6.284, 12.123], [10.256, 5.108, 20.143], [7.8, 4.127, 17.964], [8.384, 10.398, 14.477], [6.419, 0.979, 15.941], [3.707, 1.693, 15.498], [4.49, 0.014, 15.829], [6.41, 7.876, 14.269]]}, "structure_after_r2SCAN": {"cell_angstrom": [10.5, 10.5, 29.0], "elements": "Si O O Si Si Si Si O O Si Si O Si O O O O O O Si O O Si O O O O Si O Si O Si O O O O O O Si O O O Si O Si O Si Si O Si O Si Si O O Si O O O O O O O Si O Si O O O O O O O O O Hf Hf Hf O O O Hf O Hf O Hf O Hf Hf Hf O O O Hf O O Hf Hf O O Hf Hf O O O Hf O O Hf O O Hf O O O O O Hf Hf O O Hf O O Hf O O Hf Hf O O O O O O O O O O O Hf O O O O Zr O Lu Zr O Zr O O O O Zr O O O Zr O O O O O Zr Lu", "tags": "00011000001101010111011001100101111101110100111110001101111001001010101012121222221222212211211211212121112211121121212211221222211121121121112211111111111111111111111", "positions_angstrom": [[0.76, 0.581, 5.845], [4.452, 4.374, 8.011], [8.65, 3.185, 6.734], [4.179, 2.469, 10.94], [9.141, 4.616, 10.509], [4.683, 7.5, 6.544], [5.706, 1.906, 5.938], [0.191, 9.733, 6.552], [2.17, 0.05, 5.192], [8.631, 1.666, 6.145], [6.797, 6.563, 10.583], [3.512, 7.575, 10.634], [9.533, 9.768, 7.694], [0.486, 9.978, 14.004], [4.379, 6.017, 5.932], [10.526, 4.747, 11.296], [1.183, 1.844, 6.77], [2.055, 10.218, 10.759], [8.21, 3.406, 11.144], [7.01, 0.695, 14.186], [5.341, 3.475, 5.673], [5.767, 10.096, 9.201], [7.007, 3.186, 12.216], [3.704, 10.429, 7.448], [3.813, 7.754, 7.9], [4.722, 10.048, 11.451], [2.202, 5.33, 12.585], [9.352, 4.511, 7.338], [2.787, 3.875, 6.034], [0.647, 4.918, 12.789], [4.206, 8.718, 5.554], [7.112, 4.667, 14.797], [10.273, 10.07, 9.124], [6.249, 3.526, 15.579], [5.896, 10.087, 13.779], [7.535, 10.254, 11.334], [7.197, 1.58, 5.395], [6.383, 8.063, 11.109], [3.185, 4.38, 9.045], [6.792, 4.472, 13.193], [8.646, 0.603, 7.387], [3.585, 3.948, 10.568], [1.56, 3.396, 6.982], [2.054, 3.38, 8.527], [2.882, 7.383, 9.158], [8.682, 4.43, 15.062], [0.861, 9.317, 10.079], [3.241, 10.521, 11.824], [1.524, 8.237, 9.079], [7.62, 7.162, 7.693], [9.89, 1.242, 5.152], [4.726, 0.668, 8.478], [6.135, 9.658, 10.747], [3.32, 1.64, 12.035], [8.622, 8.436, 7.69], [1.891, 9.287, 14.362], [6.829, 6.72, 8.997], [4.042, 1.592, 9.591], [5.68, 2.716, 11.418], [9.582, 4.357, 8.934], [0.354, 4.46, 6.703], [0.023, 8.715, 11.298], [4.675, 0.869, 5.218], [4.265, 4.461, 6.387], [8.292, 7.922, 13.115], [3.661, 10.243, 5.822], [2.499, 5.82, 9.079], [8.454, 5.859, 7.109], [10.39, 6.06, 13.679], [5.608, 1.663, 7.554], [7.286, 1.973, 13.265], [6.298, 7.531, 6.806], [8.807, 1.809, 16.143], [6.755, 1.692, 23.459], [10.387, 10.562, 17.785], [5.316, 1.691, 21.933], [6.432, 5.357, 18.313], [10.572, 5.187, 21.929], [6.429, 10.44, 21.646], [9.199, 5.185, 23.397], [3.903, 6.947, 21.454], [10.567, 1.691, 21.93], [10.325, 1.731, 19.78], [5.314, 8.692, 21.939], [3.901, 10.444, 21.451], [7.902, 10.44, 23.031], [9.161, 3.431, 21.446], [3.539, 6.996, 19.297], [7.905, 6.939, 23.031], [7.905, 3.436, 23.029], [7.886, 1.839, 18.994], [2.645, 9.644, 15.754], [3.943, 8.696, 23.411], [1.207, 5.14, 18.01], [5.392, 8.478, 15.87], [9.155, 6.941, 21.447], [3.824, 10.388, 19.375], [9.069, 10.53, 19.279], [1.503, 8.692, 23.458], [10.41, 3.435, 17.812], [2.652, 6.941, 23.036], [8.981, 3.541, 19.338], [6.438, 3.439, 21.638], [5.248, 8.699, 19.694], [2.583, 1.458, 19.216], [3.861, 3.321, 19.341], [1.188, 3.439, 21.638], [6.76, 5.187, 23.459], [9.91, 10.496, 15.76], [2.978, 9.795, 13.268], [0.95, 4.897, 15.941], [2.654, 3.439, 23.032], [2.548, 3.422, 17.66], [9.84, 8.678, 19.768], [1.181, 6.941, 21.645], [2.662, 8.761, 19.371], [1.179, 10.442, 21.645], [9.141, 6.86, 19.257], [2.65, 10.442, 23.035], [9.195, 8.691, 23.402], [4.428, 7.281, 13.562], [6.105, 8.718, 17.81], [3.945, 1.692, 23.407], [3.91, 3.438, 21.45], [7.114, 2.23, 17.115], [6.43, 6.942, 21.648], [1.508, 5.188, 23.458], [10.566, 8.692, 21.931], [5.321, 5.188, 21.934], [6.688, 6.138, 15.292], [7.83, 5.225, 19.778], [7.645, 9.929, 18.003], [9.151, 10.442, 21.444], [5.1, 5.172, 19.822], [9.769, 8.515, 15.852], [6.755, 8.69, 23.461], [5.002, 1.673, 19.869], [7.422, 7.185, 18.231], [1.502, 1.694, 23.46], [5.266, 3.478, 17.876], [0.161, 6.8, 15.47], [3.768, 5.322, 15.205], [3.948, 5.19, 23.403], [9.195, 1.686, 23.404], [5.619, 5.644, 11.154], [3.692, 7.078, 15.801], [2.333, 6.764, 17.352], [4.075, 3.499, 16.014], [9.078, 9.438, 12.445], [4.727, 10.346, 17.558], [10.291, 3.335, 15.384], [4.882, 6.805, 17.731], [2.6, 5.216, 19.507], [0.849, 1.56, 15.936], [8.288, 5.972, 10.847], [1.046, 1.761, 17.98], [0.474, 3.481, 13.55], [1.845, 7.662, 14.625], [10.131, 6.434, 17.563], [3.868, 6.222, 12.025], [10.41, 5.189, 19.768], [7.842, 4.044, 17.645], [8.463, 10.472, 14.255], [6.411, 0.917, 15.701], [3.792, 1.731, 15.051], [4.454, 0.007, 15.38], [6.402, 7.845, 14.023]]}, "run_times": ["melt and quench of 2 cells with the learned potential PET-MAD, 64 runs (167 atoms): 2,313 to 8,141 s each on 4 vCPUs (AMD EPYC, Intel Xeon).", "r²SCAN relaxation, 128 runs (167 atoms): 123 to 738 s each on 16 vCPUs (AMD EPYC, Intel Xeon).", "HSE06 single point, 4 runs (167 atoms): 659 to 696 s each on 16 vCPUs (AMD EPYC)."]}